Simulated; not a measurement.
{"film": "amorphous In–Ga–Zn oxide (In:Ga:Zn = 1:3:6)", "defect": "one H in an oxygen vacancy", "method": "Plane-wave PAW DFT in VASP 6.6.1, with the potentials In_d, Ga_d_GW, Zn, O and H, at 450 eV, in a periodic amorphous cell of about 72 metal atoms, made self-consistent at the one k-point (¼, ¼, ¼). Each run begins with a rough one in PBEsol, which in a charged cell gives a BRMIX warning, as it starts from neutral atoms. Every run is a single point at a structure that r²SCAN relaxed in our DFT code, in a cell that a learned potential had quenched. A defect's structure is a minimum from a search about one site. It needn't be the lowest there, nor its charge the stable one. The cell has one defect for about 100 O, and a uniform background cancels any charge. Its O are matched to the perfect film's by the least movement, which also names any vacant site, and a distance from the defect is from the nearest of that site and its H. r²SCAN and LAK are meta-GGAs, and HSE06 is a screened hybrid. A quadrupole coupling, as NMR sees it, is C_Q = eQV_zz/h, where V_zz is the largest principal value in size of the electric field gradient at the nucleus, with the atoms at rest and no spin. η is that tensor's asymmetry, from 0 to 1, and near 1 the sign of C_Q means little. Q is 2.85783 for ²H, −25.58 for ¹⁷O, 772 for ¹¹⁵In, 107 for ⁷¹Ga and 122 for ⁶⁷Zn, in mb (Pyykkö, Mol. Phys. 116, 1328, 2018), the last good to 8%. The cores are frozen, so their polarisation is left out. The atoms described are any H, any hydroxyl's O, the nearest metal to any H on metal and, where electrons are trapped, the nearby metal or pair of metals whose spheres gain most s electrons in r²SCAN. Beside an H, those must also match the metals that hold the electrons in our DFT code. If that leaves no O or no metal, the most changed one is added, which is that within 4 Å whose 1s level the defect moves most, up or down. In, Ga and Zn count as bonded to O within 2.65, 2.35 and 2.5 Å, and to H within 2.45, 2.2 and 2.25, and H to O within 1.3.", "film's_making": "The film is modelled by 8 cubic, periodic and stoichiometric cells of 154 atoms, with no surface and no hydrogen of their own. A learned potential cooled each from a melt, at 10 K/ps from 1,900 to 700 K, at no pressure. r²SCAN relaxed the cells to zero pressure, though a cube keeps a shear stress of about 1 GPa, and aged them: it put a vacancy (neutral, and +2) or a proton at each O, or a hydride beside each metal atom, relaxed, undid that and relaxed again, and kept any form that was over 0.04 eV lower with no O–O or metal–metal bond. A wider search can still find lower ones. A sputtered or ALD film isn't made so, and its structure may differ.", "known_errors": "Against PySCF's r²SCAN with all electrons in 11 small molecules, the gradients at In, Ga and Zn were on average 10 to 12% too small with the usual potentials, and 2 to 4% with semicore ones, which free the next s and p shells. With either they were about 4% too small at O, and 3% too large at H. In four cells of amorphous InGaZnO₄, semicore potentials raised In's by 10%, Ga's by 9% and Zn's by 4%. No value here is corrected for that. In five defects' cells with the usual potentials, a cutoff of 600 eV or four k-points moved an element's in r²SCAN by under 1% on average. No larger cell was tried, and no second code has repeated a film.", "lab_check": "Against seven measured couplings of Zn, Ga and O in crystalline oxides and hydroxides, r²SCAN's median miss was 20%, which misses our bar of 15%, LAK's 20% and HSE06's 18%. r²SCAN's were 20 to 26% too small at three Ga, 43% at the one Zn, and up to 17% too large at three O. With semicore potentials, which we tried afterwards, its median miss was 18%. We found none at In or H, or in a film.", "series": "Quadrupole couplings: single H atoms in oxygen vacancies in amorphous In–Ga–Zn oxide (In:Ga:Zn = 1:3:6)", "cell": {"name": "cell 4, site 91", "atoms_with_no_defect": "In7 Ga21 Zn42 O84", "side_Å": 12.47, "film's_density_g/cm³": 5.44}, "charge": "+1", "hydrogen_is": "H on metal", "metals_about_the_vacant_site_in_the_perfect_film": "In2GaZn", "atoms_within_4_Å_of_the_defect_or_described_below,_by_their_numbers_in_this_cell,_xyz_in_Å": "the vacant site: -0.19 -0.46 0.10; H 153: 0.00 0.00 0.00; In 3: -1.97 -0.30 0.45; In 4: 0.91 1.61 0.89; O 133: -1.03 -1.87 1.50; Zn 56: 0.67 -2.35 0.75; Ga 26: -0.04 -1.00 -2.02; O 89: 1.38 -1.85 -1.04; O 81: -1.71 -0.17 -1.80; O 105: -1.20 2.08 0.92; O 101: 0.78 0.65 2.74; O 109: 2.80 0.44 0.69; O 132: 1.07 0.09 -2.92; O 142: 0.82 2.98 -0.74; Zn 59: 3.03 -0.84 -0.80; O 144: -3.06 -2.11 -0.47; Zn 50: -1.70 -3.46 -0.74; O 97: -0.65 -2.73 -2.49; In 6: 2.42 -0.67 2.60; O 78: 2.27 -2.55 1.77; O 111: 0.15 -4.14 -0.12; Ga 14: -1.52 3.39 -0.32; Ga 13: -2.15 1.39 -2.75; O 114: -3.75 0.74 0.43", "about_this_form": ["The film doesn't go back once this defect is undone, so its changes include a lasting rearrangement."], "nuclei": [{"nucleus": "²H of atom 153", "is": "an H on metal", "neighbours_(and_how_many_O_each_metal_has)": "In at 2.04 Å (5 O), In at 2.05 Å (5 O); nearest O at 2.49 and 2.53 Å", "C_Q_MHz": {"r²SCAN": 0.025, "LAK": 0.027, "HSE06": 0.027}, "η": {"r²SCAN": 0.9, "LAK": 0.89, "HSE06": 0.89}}, {"nucleus": "¹⁷O of atom 111", "is": "the most changed O within 4 Å", "neighbours_(and_how_many_O_each_metal_has)": "Ga at 1.83 Å (4 O), Zn at 2.05 Å (5 O), Zn at 2.06 Å (4 O), In at 2.20 Å (6 O)", "from_the_defect_Å": 3.7, "in_the_perfect_film": "Ga at 1.89 Å (5 O), Zn at 1.98 Å (4 O), In at 2.11 Å (6 O), Zn at 2.48 Å (6 O)", "moved_from_there_Å": 0.62, "in_the_perfect_film_in_r²SCAN": {"C_Q_MHz": -4.22, "η": 0.92}, "C_Q_MHz": {"r²SCAN": -3.34, "LAK": -3.15, "HSE06": -3.53}, "η": {"r²SCAN": 0.59, "LAK": 0.64, "HSE06": 0.56}}, {"nucleus": "¹¹⁵In of atom 3", "is": "the nearest metal to an H on metal", "neighbours": "O at 2.06, 2.11, 2.27, 2.30 and 2.54 Å; H at 2.04 Å; nearest metal Ga at 3.21 Å", "from_the_defect_Å": 1.82, "in_the_perfect_film": "O at 2.03, 2.08, 2.19, 2.46, 2.48 and 2.50 Å; nearest metal Ga at 3.16 Å", "moved_from_there_Å": 0.25, "in_the_perfect_film_in_r²SCAN": {"C_Q_MHz": -378, "η": 0.84}, "C_Q_MHz": {"r²SCAN": -295, "LAK": -292, "HSE06": -312}, "η": {"r²SCAN": 0.47, "LAK": 0.47, "HSE06": 0.47}}], "other_atoms_within_4_Å": {"columns": "the atom (and its neighbours), its distance from the defect in Å, C_Q in MHz in the perfect film in r²SCAN, the same here in r²SCAN, LAK and HSE06, and η here in r²SCAN", "rows": ["In 4 (5 O and 1 H, was 6 O) 2.05 182 -198 -196 -210 0.53", "O 133 (In2Zn, was InGaZn2) 2.15 -2.88 4.97 4.60 5.25 0.42", "Zn 56 (4 O) 2.18 34.1 25.0 25.4 25.5 0.59", "Ga 26 (4 O, was 5 O) 2.19 -11.0 29.5 29.8 30.5 0.40", "O 89 (InGaZn2) 2.39 -1.71 -1.80 -1.80 -1.81 0.34", "O 81 (InGa2Zn) 2.46 2.61 2.77 2.55 2.94 0.90", "O 105 (In2GaZn) 2.57 -2.36 -2.77 -2.75 -2.84 0.49", "O 101 (In2Zn) 2.92 -2.85 3.54 3.19 3.79 0.85", "O 109 (In2Zn2) 2.92 -1.48 -1.04 -1.00 -1.06 0.73", "O 132 (InGaZn) 3.11 4.86 4.51 4.18 4.74 0.64", "O 142 (InGaZn, was InGa2) 3.18 4.79 3.69 3.45 3.84 0.64", "Zn 59 (4 O) 3.25 18.8 22.6 23.1 23.0 0.40", "O 144 (InZn3) 3.36 -1.81 -1.92 -1.87 -1.98 0.82", "Zn 50 (5 O, was 6 O) 3.47 -16.9 -21.8 -22.3 -22.6 0.71", "O 97 (InGaZn2) 3.47 -2.46 -2.61 -2.43 -2.70 0.61", "In 6 (5 O) 3.62 242 265 261 281 0.37", "O 78 (InZn2) 3.63 4.71 4.56 4.22 4.76 0.85", "Ga 14 (4 O, was 5 O) 3.73 -16.6 26.3 26.5 27.0 0.70", "Ga 13 (4 O) 3.76 18.0 18.7 18.5 19.3 0.50", "O 114 (InGaZn) 3.77 6.22 6.48 6.13 6.69 0.47"]}, "run_times": ["r²SCAN ground state, with core levels and field gradients, in VASP, 2 runs (154 atoms): 477 to 849 s each on 16 vCPUs (Intel Xeon).", "LAK ground state, with core levels and field gradients, in VASP (154 atoms): 534 s on 16 vCPUs (Intel Xeon).", "HSE06 ground state, with core levels and field gradients, in VASP (154 atoms): 3,433 s on 16 vCPUs (AMD EPYC)."]}